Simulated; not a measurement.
{"subject": "A step of wet etching: the Ge–O bond of GeH(SiH₃)₂–OH, attacked in water by HF, with 3 further water molecules", "context": "The cluster is a free molecule that stands for one site of SiGe, with no lattice to hold it. The etchant is met in dilute HF. Clusters and etchants are crossed systematically, so this needn't be a workable etch, and one step's rate isn't a film's etch rate.", "cluster_smiles": "[SiH3][GeH:1]([SiH3])[OH:2]", "etchant_smiles": "[FH:3]", "numbered_atoms": "1 is the centre, 2 leaves it, and 3 or an atom like it attacks. Protons on N, O, S and halogens are free to move, so the names are of the starting forms.", "total_charge": 0, "method": {"search": "A learned potential (OrbMol-v2), with a correction for the solvent that we fitted to DFT, searched at random for the complexes, intermediates and saddles, with protons passing directly or by way of the other molecules. It kept only paths on which the named etchant breaks the named bond, though a water may bind the centre too, and which leave the cluster's other bonds whole. So an attack by another of the molecules, on another bond or on a capping group may be faster. Most of that search ran on a quicker network that we taught to copy the potential, which then refined the lowest. All structures are closed shells, so no path by way of radicals, or of the solid's own electrons and holes, was searched.", "structures_and_vibrations": "B3LYP-D4 in PySCF, in a C-PCM continuum of water with SMD's radii (but at least 2 Å for metals), then converged the lowest candidates, followed each saddle downhill to both its ends by relaxations in short steps, and gave the vibrations, by differences of its forces. Its basis is def2-SVP on H to F, and def2-TZVP on heavier atoms without the main groups' f functions, with diffuse functions on N, chalcogens and halogens. Every structure, vibration and energy here is from DFT or beyond. ", "energies": "Final energies are single points by PySCF, in the def2-TZVPD basis with density fitting, in SMD's continuum of water at 25 °C, with SMD18's radii for Br and I and at least 2 Å for each metal. Elements past Kr have def2's scalar-relativistic core potentials, and there is no other relativity, no spin–orbit coupling and no counterpoise correction. The second continuum is C-PCM, with 1.2 times the van der Waals radii (1.32 Å for H, and at least 2.4 Å for metals) and no surface tensions. The values in a vacuum are on the same structures. There most ions with two or more negative charges don't bind their last electrons, which only the basis holds in. CCSD(T) is a composite estimate of its basis limit in a vacuum, with ωB97M-V's solvation energy added: Hartree–Fock in quadruple zeta, MP2's correlation extrapolated from triple and quadruple zeta (both by PySCF), and Psi4's DLPNO-CCSD(T) less its local MP2 in triple zeta, with its normal cut-offs, but for a tight one on pairs and looser ones on triples. The bases are jun-cc-pV(n+d)Z for H, B to F and Al to Cl, cc-pwCVnZ for the d block, and aug-cc-pwCVnZ less its highest diffuse shell for the heavier p block, with core potentials from Cu on. The d block's outer cores and the heavier p block's d shells are correlated, and other cores are frozen. On 14 small reactions of ours, the local approximation was 0.014 eV (0.6% of their mean size) from canonical CCSD(T) on average, and at most 0.04 eV (3%), and bound every complex a little too weakly.", "charges_and_bond_orders": "Charges, Wiberg's bond orders (both in intrinsic atomic orbitals) and frontier levels are ωB97M-V's in SMD. Atoms are numbered by their lines in that point's own structure, and angles are in degrees.", "free_energies": "A free energy adds to each method's energy the zero-point and thermal terms of a rigid rotor and harmonic oscillator, with Grimme's free-rotor entropy for soft modes, at 1 mol/L. Each state is the lowest arrangement that was found for it, with no symmetry number or entropy of conformers, so values are for one bond. Changes of conformer and of hydrogen bonds, the moves of protons away from an intermediate's centre or within the reactants' and products' complexes, and a metal's uptake of water are all taken to be fast.", "barriers_and_rates": "The barrier is the largest rise in free energy along the path, from the separate reactants, their complex, or any intermediate that is reached before that rise's top. B3LYP-D4, with estimated thermal terms, judges which minima off the path are so reached. But where such a minimum seemed deep enough to raise the barrier, and its way in lay within about 30 kJ/mol of that top, ωB97M-V at 25 °C settles it for all methods. Every method's barrier is along the path that is lowest by ωB97M-V, which needn't be its own lowest. Rates are Eyring's, with no tunnelling or recrossing. The continuum is that of pure water at 25 °C at every temperature, which is a rough stand-in for a hot or concentrated bath, and its own entropy is counted in the energy. Bringing molecules together costs a gas's entropy here, so a barrier from the separate reactants probably grows too fast with temperature, by roughly 15 kJ/mol in 100 K, and these rates give no reliable activation energy."}, "known_errors": "These calculations missed their check against measurements, in every method. On 31 measured rates of molecules in water, ωB97M-V's barriers are 13 kJ/mol (17%) off on average, which is over a hundredfold in rate. It orders 49 of 53 clearly different pairs of molecules' rates rightly, but its differences are about as far off as the measured ones are large. Against 19 etch rates of Si, Ge and their compounds, each taken as one site's barrier, it's 27 kJ/mol (30%) off, and orders only 16 of 21 clear pairs rightly, so it doesn't predict selectivities. Its 22 activation energies are 30 kJ/mol (51%) too low on average. No molecule tested an oxidation, fluoride's attack on Si, or any bond of Si or Ge but Si–O, and nothing tested HfO₂, ZrO₂, a low-k film or any III–V compound but AlN. In our own tests, three new searches in place of the one, with an earlier and less thorough way of following them up, moved 102 barriers by 4 kJ/mol (6%) on average, 13 of them by over 10, and by at most 26. Converging and vibrating the structures again in a triple-zeta basis on every atom moved 21 smaller cases' barriers by 1.2 kJ/mol (1.4%) on average, and by at most 4. The forces leave out the grid's response. Adding it, on a finer grid, moved 34 structures' free energies by 0.3 kJ/mol on average (0.4% of a typical barrier), and by at most 3.", "separate_reactants": {"about": "The zero of every level is the cluster alone at 1 mol/L, and the etchant together with its waters at 1 mol/L, each in the continuum.", "cluster": {"centre": "Ge2", "centre's_charge": 0.5, "centre's_neighbours": [{"atoms": "Ge2–O1", "group": "OH, which leaves", "length_ang": 1.845, "bond_order": 0.73, "charge": -0.89, "hydrogen_bonds_accepted": 0}, {"atoms": "Ge2–Si3", "group": "SiH₃", "length_ang": 2.402, "bond_order": 0.96, "charge": 0.42, "angle_from_the_leaving_atom": 108}, {"atoms": "Ge2–Si4", "group": "SiH₃", "length_ang": 2.402, "bond_order": 0.96, "charge": 0.42, "angle_from_the_leaving_atom": 108}, {"atoms": "Ge2–H6", "group": "H", "length_ang": 1.542, "bond_order": 0.95, "charge": -0.08, "angle_from_the_leaving_atom": 101}], "highest_filled_eV": -9.269, "lowest_empty_eV": 0.856}, "etchant_with_its_waters": {"molecules": "HF + 3 H₂O", "highest_filled_eV": -11.694}}, "mechanism": "associative: the centre takes a new group, and the bond breaks afterwards", "lowest_path_found": [{"point": "the reactants' complex", "molecules": "GeSi₂H₈O + HF + 3 H₂O", "free_energy_at_25_C_kJ_per_mol": {"ωB97M-V": 17.8, "PBE0-D3(BJ)": 13.3, "r²SCAN-D4": 14.6, "LC-ωPBE-D3(BJ)": 16.0, "ωB97M-V in C-PCM": 18.0}, "energy_without_thermal_terms_by_ωB97M-V_kJ_per_mol": -32.9, "centre": "Ge2", "centre's_charge": 0.47, "centre's_neighbours": [{"atoms": "Ge2–O4", "group": "OH, which leaves", "length_ang": 1.868, "bond_order": 0.68, "charge": -0.78, "hydrogen_bonds_accepted": 1}, {"atoms": "Ge2–Si1", "group": "SiH₃", "length_ang": 2.401, "bond_order": 0.97, "charge": 0.42, "angle_from_the_leaving_atom": 107}, {"atoms": "Ge2–Si3", "group": "SiH₃", "length_ang": 2.399, "bond_order": 0.97, "charge": 0.44, "angle_from_the_leaving_atom": 105}, {"atoms": "Ge2–H12", "group": "H", "length_ang": 1.54, "bond_order": 0.96, "charge": -0.06, "angle_from_the_leaving_atom": 101}]}, {"point": "saddle 1", "what": "Between the two ends of its descents, Ge2–F5 forms, H17 moves from F5 to O6, H19 moves from O6 to O8, H21 moves from O7 to O4 and H23 moves from O8 to O7.", "unstable_mode_per_cm": "470i", "that_mode_mostly_changes": ["O7–H23", "O8–H23"], "free_energy_at_25_C_kJ_per_mol": {"ωB97M-V": 61.8, "PBE0-D3(BJ)": 61.9, "r²SCAN-D4": 51.6, "LC-ωPBE-D3(BJ)": 60.7, "ωB97M-V in C-PCM": 68.1}, "energy_without_thermal_terms_by_ωB97M-V_kJ_per_mol": 8.9, "centre": "Ge2", "centre's_charge": 0.49, "centre's_neighbours": [{"atoms": "Ge2–O4", "group": "OH, which leaves", "length_ang": 1.957, "bond_order": 0.54, "charge": -0.87, "hydrogen_bonds_accepted": 1}, {"atoms": "Ge2–Si1", "group": "SiH₃", "length_ang": 2.389, "bond_order": 0.97, "charge": 0.42, "angle_from_the_leaving_atom": 100}, {"atoms": "Ge2–Si3", "group": "SiH₃", "length_ang": 2.387, "bond_order": 0.97, "charge": 0.44, "angle_from_the_leaving_atom": 104}, {"atoms": "Ge2–F5", "group": "F", "length_ang": 2.26, "bond_order": 0.21, "charge": -0.71, "hydrogen_bonds_accepted": 1, "angle_from_the_leaving_atom": 170}, {"atoms": "Ge2–H12", "group": "H", "length_ang": 1.533, "bond_order": 0.94, "charge": -0.09, "angle_from_the_leaving_atom": 90}], "other_changing_bonds": [{"atoms": "O4–H21", "length_ang": 1.532, "bond_order": 0.2}, {"atoms": "O6–H19", "length_ang": 1.547, "bond_order": 0.19}, {"atoms": "O7–H21", "length_ang": 1.032, "bond_order": 0.65}, {"atoms": "O7–H23", "length_ang": 1.274, "bond_order": 0.36}, {"atoms": "O8–H19", "length_ang": 1.031, "bond_order": 0.65}, {"atoms": "O8–H23", "length_ang": 1.156, "bond_order": 0.47}]}, {"point": "intermediate 1", "what": "an adduct", "molecules": "GeSi₂H₉OF + 3 H₂O", "free_energy_at_25_C_kJ_per_mol": {"ωB97M-V": 2.2, "PBE0-D3(BJ)": 12.9, "r²SCAN-D4": 9.1, "LC-ωPBE-D3(BJ)": 8.1, "ωB97M-V in C-PCM": -0.5}, "energy_without_thermal_terms_by_ωB97M-V_kJ_per_mol": -49.7, "centre": "Ge2", "centre's_charge": 0.5, "centre's_neighbours": [{"atoms": "Ge2–O4", "group": "OH₂, which leaves", "length_ang": 2.507, "bond_order": 0.16, "charge": -0.76, "hydrogen_bonds_accepted": 0}, {"atoms": "Ge2–Si1", "group": "SiH₃", "length_ang": 2.391, "bond_order": 0.97, "charge": 0.45, "angle_from_the_leaving_atom": 82}, {"atoms": "Ge2–Si3", "group": "SiH₃", "length_ang": 2.394, "bond_order": 0.97, "charge": 0.43, "angle_from_the_leaving_atom": 84}, {"atoms": "Ge2–F5", "group": "F", "length_ang": 1.899, "bond_order": 0.47, "charge": -0.62, "hydrogen_bonds_accepted": 1, "angle_from_the_leaving_atom": 173}, {"atoms": "Ge2–H12", "group": "H", "length_ang": 1.535, "bond_order": 0.94, "charge": -0.08, "angle_from_the_leaving_atom": 78}], "imaginary_modes_counted_as_real_per_cm": ["14i"]}, {"point": "held point 1", "what": "No lower saddle was found for this part, in which Ge2–O4 breaks. In its place this is the structure relaxed with Ge2–O4 held apart, from which DFT falls to the bonded side when it's let go.", "force_left_on_that_bond_eV_per_ang": 0.08, "free_energy_at_25_C_kJ_per_mol": {"ωB97M-V": 15.2, "PBE0-D3(BJ)": 25.0, "r²SCAN-D4": 22.7, "LC-ωPBE-D3(BJ)": 20.4, "ωB97M-V in C-PCM": 17.6}, "energy_without_thermal_terms_by_ωB97M-V_kJ_per_mol": -39.1, "centre": "Ge2", "centre's_charge": 0.52, "centre's_neighbours": [{"atoms": "Ge2–O4", "group": "OH₂, which leaves", "length_ang": 3.457, "bond_order": 0, "charge": -0.83, "hydrogen_bonds_accepted": 0}, {"atoms": "Ge2–Si1", "group": "SiH₃", "length_ang": 2.401, "bond_order": 0.97, "charge": 0.44, "angle_from_the_leaving_atom": 77}, {"atoms": "Ge2–Si3", "group": "SiH₃", "length_ang": 2.402, "bond_order": 0.97, "charge": 0.44, "angle_from_the_leaving_atom": 67}, {"atoms": "Ge2–F5", "group": "F", "length_ang": 1.853, "bond_order": 0.54, "charge": -0.59, "hydrogen_bonds_accepted": 1, "angle_from_the_leaving_atom": 162}, {"atoms": "Ge2–H12", "group": "H", "length_ang": 1.546, "bond_order": 0.95, "charge": -0.07, "angle_from_the_leaving_atom": 97}]}, {"point": "the products' complex", "molecules": "GeSi₂H₇F + 4 H₂O", "free_energy_at_25_C_kJ_per_mol": {"ωB97M-V": 4.9, "PBE0-D3(BJ)": 12.8, "r²SCAN-D4": 11.1, "LC-ωPBE-D3(BJ)": 9.5, "ωB97M-V in C-PCM": 3.4}, "energy_without_thermal_terms_by_ωB97M-V_kJ_per_mol": -48.8, "centre": "Ge2", "centre's_charge": 0.53, "centre's_neighbours": [{"atoms": "Ge2–O4", "group": "OH₂, which leaves", "length_ang": 2.656, "bond_order": 0.11, "charge": -0.74, "hydrogen_bonds_accepted": 1}, {"atoms": "Ge2–Si1", "group": "SiH₃", "length_ang": 2.395, "bond_order": 0.97, "charge": 0.44}, {"atoms": "Ge2–Si3", "group": "SiH₃", "length_ang": 2.396, "bond_order": 0.97, "charge": 0.43}, {"atoms": "Ge2–F5", "group": "F", "length_ang": 1.858, "bond_order": 0.52, "charge": -0.64, "hydrogen_bonds_accepted": 0}, {"atoms": "Ge2–H12", "group": "H", "length_ang": 1.539, "bond_order": 0.94, "charge": -0.08}]}], "barrier": {"at_25_C_kJ_per_mol": {"ωB97M-V": 61.8, "PBE0-D3(BJ)": 61.9, "r²SCAN-D4": 51.6, "LC-ωPBE-D3(BJ)": 60.7, "ωB97M-V in C-PCM": 68.1}, "range_over_the_methods_kJ_per_mol": 16.5, "that_range_as_percent_of_ωB97M-V's_barrier": 27, "by_ωB97M-V_it_runs": "from the separate reactants to saddle 1", "its_parts_by_ωB97M-V_kJ_per_mol": {"energy_in_a_vacuum": 32.2, "the_continuum": -23.4, "zero_point_energy": 0.3, "thermal_enthalpy": -1.7, "minus_T_times_entropy": 54.4}, "the_same_rise_by_the_structures'_B3LYP-D4_kJ_per_mol": 60.5}, "rates": [{"celsius": 25, "barrier_by_ωB97M-V_kJ_per_mol": 61.8, "log10_of_the_rate_per_second_with_1_mol_per_L_of_etchant": {"ωB97M-V": 2.0, "PBE0-D3(BJ)": 2.0, "r²SCAN-D4": 3.8, "LC-ωPBE-D3(BJ)": 2.2, "ωB97M-V in C-PCM": 0.9}, "log10_of_the_dilute_rate_constant_from_the_separate_reactants_by_ωB97M-V_L_per_mol_s": 2.0}, {"celsius": 80, "barrier_by_ωB97M-V_kJ_per_mol": 72.3, "log10_of_the_rate_per_second_with_1_mol_per_L_of_etchant": {"ωB97M-V": 2.2, "PBE0-D3(BJ)": 2.2, "r²SCAN-D4": 3.7, "LC-ωPBE-D3(BJ)": 2.3, "ωB97M-V in C-PCM": 1.2}}], "another_path": {"mechanism": "direct: no adduct of the new group was found to lie on the path", "points": ["the reactants' complex", {"point": "saddle 2", "what": "Between the two ends of its descents, Ge2–F5 forms, Ge2–O4 breaks, H18 moves from O6 to O8, H19 moves from F5 to O6, H21 moves from O7 to O4 and H22 moves from O8 to O7.", "unstable_mode_per_cm": "553i", "that_mode_mostly_changes": ["O7–H22", "O8–H22"], "free_energy_at_25_C_kJ_per_mol": {"ωB97M-V": 65.5, "PBE0-D3(BJ)": 66.2, "r²SCAN-D4": 55.3, "LC-ωPBE-D3(BJ)": 64.9, "ωB97M-V in C-PCM": 71.2}, "energy_without_thermal_terms_by_ωB97M-V_kJ_per_mol": 13.3, "centre": "Ge2", "centre's_charge": 0.49, "centre's_neighbours": [{"atoms": "Ge2–O4", "group": "OH, which leaves", "length_ang": 1.97, "bond_order": 0.53, "charge": -0.87, "hydrogen_bonds_accepted": 1}, {"atoms": "Ge2–Si1", "group": "SiH₃", "length_ang": 2.388, "bond_order": 0.97, "charge": 0.44, "angle_from_the_leaving_atom": 103}, {"atoms": "Ge2–Si3", "group": "SiH₃", "length_ang": 2.387, "bond_order": 0.97, "charge": 0.43, "angle_from_the_leaving_atom": 95}, {"atoms": "Ge2–F5", "group": "F", "length_ang": 2.241, "bond_order": 0.22, "charge": -0.71, "hydrogen_bonds_accepted": 1, "angle_from_the_leaving_atom": 171}, {"atoms": "Ge2–H12", "group": "H", "length_ang": 1.537, "bond_order": 0.93, "charge": -0.1, "angle_from_the_leaving_atom": 94}], "other_changing_bonds": [{"atoms": "O4–H21", "length_ang": 1.528, "bond_order": 0.2}, {"atoms": "O6–H18", "length_ang": 1.564, "bond_order": 0.18}, {"atoms": "O7–H21", "length_ang": 1.035, "bond_order": 0.64}, {"atoms": "O7–H22", "length_ang": 1.257, "bond_order": 0.38}, {"atoms": "O8–H18", "length_ang": 1.028, "bond_order": 0.65}, {"atoms": "O8–H22", "length_ang": 1.17, "bond_order": 0.46}]}, "the products' complex"], "barrier_at_25_C_kJ_per_mol": {"ωB97M-V": 65.5, "PBE0-D3(BJ)": 66.2, "r²SCAN-D4": 55.3, "LC-ωPBE-D3(BJ)": 64.9, "ωB97M-V in C-PCM": 71.2}}, "net_reaction": {"about": "That bond's reaction with the neutral reagent, between separate molecules in the continuum with no explicit water, each at 1 mol/L but for water, which is pure. Against eight measured equilibria, ωB97M-V's net reactions are 28 kJ/mol (109%) too favourable for the four in which HF replaces a borate's OH, and 6 (47%) off on average for the rest. Against the NBS tables (Wagman et al., J. Phys. Chem. Ref. Data 11, Suppl. 2, 1982), ωB97M-V in SMD hydrates a lone HF 14 kJ/mol (43%) too weakly, and a water 4 kJ/mol (16%) too strongly, which by itself makes the side with HF too high.", "smiles": "F + [OH][GeH]([SiH3])[SiH3] >> O + [F][GeH]([SiH3])[SiH3]", "free_energy_at_25_C_kJ_per_mol": {"ωB97M-V": -32.4, "PBE0-D3(BJ)": -28.9, "r²SCAN-D4": -31.7, "LC-ωPBE-D3(BJ)": -31.2, "CCSD(T)": -27.7, "ωB97M-V in C-PCM": -30.6}, "energy_without_thermal_terms_by_ωB97M-V_kJ_per_mol": -40.1}, "other_saddles_or_held_points": {"about": "These are the structures' own B3LYP-D4 energies, with no thermal terms, above the reactants' complex. None is on the paths above.", "list": [{"between": ["the products' complex", "an adduct"], "is_a_saddle": true, "energy_kJ_per_mol": 53.5, "changing_bonds_ang": ["Ge–O 2.06", "O–H 1.53", "O–H 1.03", "O–H 1.33", "O–H 1.12"]}]}, "starts_in_the_search": 9436, "series": ["Ge–OH, with H or SiH₃ on the centre, in which what changes is the number of SiH₃ groups on the centre", "GeH(SiH₃)₂–OH with each etchant"], "structures_ang": {"the separate cluster": ["O -0.062 -1.923 1.148", "Ge 0.509 -0.267 0.570", "Si -1.205 1.333 1.089", "Si 1.058 -0.444 -1.761", "H -0.868 -2.200 0.685", "H 1.766 -0.060 1.440", "H -2.443 0.994 0.341", "H -0.759 2.695 0.695", "H -1.500 1.316 2.546", "H -0.163 -0.792 -2.533", "H 1.589 0.853 -2.253", "H 2.079 -1.503 -1.968"], "the reactants' complex": ["Si -0.260 -2.114 0.459", "Ge -1.125 -0.791 -1.348", "Si 0.086 -0.926 -3.414", "O -1.000 0.998 -0.828", "F -2.191 1.706 1.098", "O -0.612 0.877 3.149", "O 1.571 1.605 -0.502", "O 1.921 0.957 2.110", "H -0.393 -3.552 0.110", "H 1.173 -1.789 0.665", "H -1.015 -1.836 1.707", "H -2.646 -0.951 -1.526", "H -0.504 -0.001 -4.414", "H 0.028 -2.319 -3.926", "H 1.502 -0.550 -3.168", "H -1.666 1.385 0.232", "H -1.226 1.163 2.436", "H 1.015 0.932 2.511", "H -0.859 -0.041 3.335", "H 2.086 0.975 -1.028", "H -0.041 1.268 -0.713", "H 1.754 1.366 0.445", "H 2.400 1.637 2.608"], "saddle 1": ["Si 1.515 1.236 -0.700", "Ge 0.534 -0.858 -0.103", "Si 2.008 -2.715 0.174", "O -0.429 -1.280 -1.755", "F 1.317 -0.189 1.908", "O -0.672 1.324 2.430", "O -2.345 0.408 -1.570", "O -2.131 1.841 0.376", "H 2.977 1.187 -0.437", "H 1.323 1.530 -2.148", "H 0.937 2.362 0.077", "H -0.778 -0.923 0.687", "H 3.406 -2.236 0.331", "H 1.641 -3.492 1.388", "H 1.961 -3.633 -0.997", "H 0.120 -1.185 -2.548", "H 0.121 0.718 2.276", "H -1.206 0.886 3.111", "H -1.522 1.566 1.161", "H -3.176 -0.088 -1.496", "H -1.594 -0.286 -1.706", "H -1.819 2.707 0.063", "H -2.189 1.119 -0.525"], "intermediate 1": ["Si -2.528 -1.795 1.450", "Ge -0.986 -0.587 0.079", "Si -0.849 1.794 0.283", "O 0.366 -0.567 2.191", "F -1.833 -0.688 -1.617", "O 0.153 0.333 -3.191", "O 2.409 0.653 -1.610", "O 2.730 0.115 1.073", "H -3.790 -2.044 0.707", "H -2.828 -0.996 2.665", "H -1.936 -3.095 1.855", "H 0.283 -1.343 -0.338", "H -1.448 2.198 1.581", "H 0.562 2.248 0.241", "H -1.606 2.437 -0.821", "H 2.585 0.264 0.106", "H -0.630 -0.037 -2.729", "H 3.374 -0.608 1.123", "H -0.140 1.195 -3.525", "H 3.113 0.256 -2.145", "H 1.583 0.516 -2.134", "H 1.266 -0.308 1.858", "H 0.151 0.061 2.897"], "held point 1": ["Si -0.603 0.091 -2.224", "Ge -0.030 1.773 -0.609", "Si 0.045 1.477 1.774", "O -2.943 0.410 0.660", "F 1.760 2.031 -1.014", "O -1.512 -1.945 0.547", "O 1.229 -2.114 0.667", "O 3.044 -0.339 -0.418", "H 0.162 -1.152 -1.979", "H -0.231 0.640 -3.554", "H -2.060 -0.178 -2.193", "H -0.617 3.150 -0.991", "H -0.151 0.068 2.177", "H -0.989 2.337 2.398", "H 1.390 1.933 2.215", "H -2.431 -0.433 0.636", "H 2.675 0.530 -0.677", "H -3.191 0.522 1.589", "H -0.523 -1.959 0.560", "H 1.495 -2.175 1.597", "H -1.764 -2.513 -0.196", "H 1.840 -1.445 0.273", "H 3.404 -0.710 -1.238"], "the products' complex": ["Si 1.698 -1.141 -2.145", "Ge -0.563 -0.871 -1.400", "Si -1.505 -2.522 0.059", "O 0.769 -0.301 0.827", "F -1.520 -1.151 -2.967", "O 1.629 2.234 0.145", "O -0.787 3.146 1.100", "O -1.114 0.769 2.426", "H 1.708 -1.722 -3.513", "H 2.391 0.171 -2.170", "H 2.419 -2.056 -1.224", "H -0.992 0.578 -1.110", "H -2.238 -1.865 1.171", "H -0.421 -3.366 0.622", "H -2.447 -3.386 -0.699", "H 1.320 -0.958 1.280", "H 1.721 2.262 -0.820", "H 1.440 1.289 0.352", "H 0.099 2.924 0.721", "H -1.098 1.661 1.995", "H -0.635 3.913 1.673", "H 0.098 0.011 1.493", "H -1.969 0.381 2.184"], "saddle 2": ["Si 2.179 0.584 -2.524", "Ge 0.531 0.209 -0.838", "Si -0.120 2.076 0.500", "O -1.154 0.134 -1.855", "F 2.237 0.249 0.615", "O 0.966 -0.886 2.526", "O -2.685 -0.467 0.102", "O -1.492 -1.463 1.963", "H 1.573 0.641 -3.881", "H 3.192 -0.505 -2.508", "H 2.874 1.873 -2.269", "H 0.419 -1.235 -0.322", "H 0.954 3.102 0.450", "H -0.336 1.690 1.917", "H -1.373 2.700 -0.005", "H -1.132 -0.575 -2.517", "H 1.422 -1.713 2.747", "H -0.509 -1.203 2.113", "H 1.515 -0.460 1.796", "H -3.403 -1.067 -0.157", "H -2.126 -0.272 -0.748", "H -2.022 -0.985 1.035", "H -1.510 -2.429 1.861"]}, "run_times": ["search by a learned potential (OrbMol-v2) plus a model of solvation, 4 runs (11 to 23 atoms): 15 to 1,443 s each on 16 vCPUs (AMD EPYC).", "convergence of saddles, with the descents to their ends, by B3LYP-D4 in C-PCM water, in PySCF, 5 runs (23 atoms): 276 to 529 s each on 8 vCPUs (AMD EPYC, Intel Xeon).", "relaxation of the lowest candidates by B3LYP-D4 in C-PCM water, in PySCF, 4 runs (23 atoms): 28 to 498 s each on 8 vCPUs (AMD EPYC, Intel Xeon).", "vibrations by B3LYP-D4 in C-PCM water, in PySCF, 6 runs (23 atoms): 457 to 807 s each on 16 vCPUs (AMD EPYC, Intel Xeon).", "def2-TZVPD single points in PySCF, in four functionals in SMD water, and in ωB97M-V also in C-PCM and a vacuum, 12 runs (2 to 23 atoms): 11 to 741 s each on 4 vCPUs (AMD EPYC, Intel Xeon).", "relaxation of the lowest candidates by B3LYP-D4 in C-PCM water, in PySCF, 5 runs (2 to 12 atoms): 12 to 117 s each on 4 vCPUs (AMD EPYC).", "vibrations by B3LYP-D4 in C-PCM water, in PySCF, 5 runs (2 to 12 atoms): 7 to 249 s each on 4 vCPUs (AMD EPYC).", "search by a learned potential (OrbMol-v2) plus a model of solvation, 2 runs (2 to 3 atoms): 10 to 11 s each on 4 vCPUs (AMD EPYC)."]}